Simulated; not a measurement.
{"material": "amorphous Si₀.₉Zn₀.₁O₁.₉ on GaN", "family": "amorphous insulators on GaN and silicon carbide", "design": {"channel": "GaN", "host": "Si", "guest": "Zn", "share": 0.1, "nitrogen": 0}, "what": "one periodic stack of amorphous Si₀.₉Zn₀.₁O₁.₉ and GaN(0001), with two interfaces", "formula": "Ga120Zn4H18N120O89Si38", "method": "Quenched from the melt with the learned potential PET-MAD, and partly relaxed in r²SCAN with the channel's inner planes held. The barriers use this stack's line-up, HSE06 edges for the channel, and dielectric-dependent PBE0 edges for the vibrating glass. The channel is two mirrored halves, whose backs are capped with hydrogen and face each other across a gap.", "check_against_measurements": {"summary": "Barriers for holes were compared with 18 photoemission values from three groups, mostly of simple oxides on GaN. A change of insulator within one group's values was 0.63 eV off, against 1.03 eV for predicting no change, but among the metal oxides alone it was hardly better than predicting no change. Barriers for electrons failed the same check (1.6 eV off, no better than no change), and oxynitrides, the interface's own dipole and the other properties are unchecked.", "properties": {"barrier for holes": {"bar": "missed, with an error in a change of 0.63 eV, where 0.5 was allowed and predicting no change gives 1.03", "least_change_taken_as_resolved": "0.65 eV"}}, "failed": {"barrier for electrons": "an error in a change of 1.63 eV, against a bar of 0.50 and 1.60 for predicting no change"}}, "known_limit": "Against 12 measured cases on GaN and SiC, ten of this method's conduction edges were within about 0.8 eV, as often high as low. MgO's was about 3 eV too low, and that of an oxide of Al and Ti 1.5 eV too high. So a change in the barrier for electrons between insulators was no better than predicting none.", "caveats": ["By our own rule, a cell is partly crystallised if its cations' strongest Bragg peak is over half a perfect crystal's. Glassy ones have 0.15 to 0.4 of it, and some lie between.", "The hybrid's gaps of these glasses can miss those of real films by about 2 eV either way. Silica's is 9.9 eV against a measured 8.9 (Afanas'ev and Stesmans, 2000), and MgO's barriers on GaN are 2.3 eV for holes and 0.1 for electrons, against a measured 1.2 and 2.8 (Supardan and colleagues, 2019)."], "against_photoemission": "This very pair wasn't compared. In the check's SiO₂ on GaN, the barrier for holes is within 0.1 eV of the median of 2 series of measurements (whose values span 1.2 eV). This design may miss by another amount.", "quench_ps": 13.8, "partly_crystallised": false, "strongest_bragg_peak_of_the_cations": 0.192, "barriers_ev": {"electrons": 3.875, "holes": 1.871}, "r2scan_gap_at_one_k_point_ev": 0.871, "largest_force_left_ev_angstrom": 0.107, "structure_from_learned_potential": {"lattice_angstrom": [[9.567, 5.524, 0.0], [-9.567, 5.524, 0.0], [0.0, 0.0, 46.632]], "sites_fractional": [["Ga", 0.01, 0.4989, 0.5994], ["Ga", 0.1814, 0.8377, 0.6033], ["Ga", 0.0008, 0.0031, 0.6025], ["Ga", 0.1635, 0.3193, 0.602], ["Ga", 0.3402, 0.6629, 0.6048], ["Ga", 0.3366, 0.1622, 0.602], ["Ga", 0.5035, 0.4961, 0.6021], ["Ga", 0.6783, 0.831, 0.6012], ["Ga", 0.5053, 0.0018, 0.5995], ["Ga", 0.6737, 0.3348, 0.5977], ["Ga", 0.8434, 0.6664, 0.6021], ["Ga", 0.8374, 0.1657, 0.5978], ["N", 0.1778, 0.6683, 0.5894], ["N", 0.3408, 0.0008, 0.5865], ["N", 0.172, 0.1597, 0.587], ["N", 0.3321, 0.4936, 0.5895], ["N", 0.5061, 0.8313, 0.5905], ["N", 0.5033, 0.3312, 0.5885], ["N", 0.6733, 0.6628, 0.5882], ["N", 0.8351, 0.9991, 0.5858], ["N", 0.6683, 0.1666, 0.5856], ["N", 0.8421, 0.4997, 0.5864], ["N", 0.0112, 0.8346, 0.5897], ["N", 0.0054, 0.3322, 0.5867], ["Ga", 0.169, 0.6681, 0.5466], ["Ga", 0.3336, 0.0003, 0.5455], ["Ga", 0.1669, 0.1652, 0.5458], ["Ga", 0.3324, 0.4989, 0.5469], ["Ga", 0.5005, 0.8325, 0.5466], ["Ga", 0.4993, 0.3327, 0.546], ["Ga", 0.6678, 0.6659, 0.5462], ["Ga", 0.8337, 0.9994, 0.545], ["Ga", 0.6665, 0.1664, 0.5445], ["Ga", 0.8348, 0.5008, 0.5451], ["Ga", 0.0021, 0.8339, 0.5471], ["Ga", 0.0012, 0.3334, 0.5452], ["N", 0.0, 0.5, 0.5323], ["N", 0.1667, 0.8333, 0.5323], ["N", 0.0, 0.0, 0.5323], ["N", 0.1667, 0.3333, 0.5323], ["N", 0.3333, 0.6667, 0.5323], ["N", 0.3333, 0.1667, 0.5323], ["N", 0.5, 0.5, 0.5323], ["N", 0.6667, 0.8333, 0.5323], ["N", 0.5, 0.0, 0.5323], ["N", 0.6667, 0.3333, 0.5323], ["N", 0.8333, 0.6667, 0.5323], ["N", 0.8333, 0.1667, 0.5323], ["Ga", 0.0, 0.5, 0.4903], ["Ga", 0.1667, 0.8333, 0.4903], ["Ga", 0.0, 0.0, 0.4903], ["Ga", 0.1667, 0.3333, 0.4903], ["Ga", 0.3333, 0.6667, 0.4903], ["Ga", 0.3333, 0.1667, 0.4903], ["Ga", 0.5, 0.5, 0.4903], ["Ga", 0.6667, 0.8333, 0.4903], ["Ga", 0.5, 0.0, 0.4903], ["Ga", 0.6667, 0.3333, 0.4903], ["Ga", 0.8333, 0.6667, 0.4903], ["Ga", 0.8333, 0.1667, 0.4903], ["N", 0.1667, 0.6667, 0.4766], ["N", 0.3333, 1.0, 0.4766], ["N", 0.1667, 0.1667, 0.4766], ["N", 0.3333, 0.5, 0.4766], ["N", 0.5, 0.8333, 0.4766], ["N", 0.5, 0.3333, 0.4766], ["N", 0.6667, 0.6667, 0.4766], ["N", 0.8333, 1.0, 0.4766], ["N", 0.6667, 0.1667, 0.4766], ["N", 0.8333, 0.5, 0.4766], ["N", 0.0, 0.8333, 0.4766], ["N", 1.0, 0.3333, 0.4766], ["Ga", 0.1667, 0.6667, 0.4346], ["Ga", 0.3333, 1.0, 0.4346], ["Ga", 0.1667, 0.1667, 0.4346], ["Ga", 0.3333, 0.5, 0.4346], ["Ga", 0.5, 0.8333, 0.4346], ["Ga", 0.5, 0.3333, 0.4346], ["Ga", 0.6667, 0.6667, 0.4346], ["Ga", 0.8333, 1.0, 0.4346], ["Ga", 0.6667, 0.1667, 0.4346], ["Ga", 0.8333, 0.5, 0.4346], ["Ga", 0.0, 0.8333, 0.4346], ["Ga", 1.0, 0.3333, 0.4346], ["N", 0.0, 0.5, 0.4209], ["N", 0.1667, 0.8333, 0.4209], ["N", 0.0, 0.0, 0.4209], ["N", 0.1667, 0.3333, 0.4209], ["N", 0.3333, 0.6667, 0.4209], ["N", 0.3333, 0.1667, 0.4209], ["N", 0.5, 0.5, 0.4209], ["N", 0.6667, 0.8333, 0.4209], ["N", 0.5, 0.0, 0.4209], ["N", 0.6667, 0.3333, 0.4209], ["N", 0.8333, 0.6667, 0.4209], ["N", 0.8333, 0.1667, 0.4209], ["Ga", 0.0, 0.5, 0.3789], ["Ga", 0.1667, 0.8333, 0.3789], ["Ga", 0.0, 0.0, 0.3789], ["Ga", 0.1667, 0.3333, 0.3789], ["Ga", 0.3333, 0.6667, 0.3789], ["Ga", 0.3333, 0.1667, 0.3789], ["Ga", 0.5, 0.5, 0.3789], ["Ga", 0.6667, 0.8333, 0.3789], ["Ga", 0.5, 0.0, 0.3789], ["Ga", 0.6667, 0.3333, 0.3789], ["Ga", 0.8333, 0.6667, 0.3789], ["Ga", 0.8333, 0.1667, 0.3789], ["N", 0.1667, 0.6667, 0.3652], ["N", 0.3333, 1.0, 0.3652], ["N", 0.1667, 0.1667, 0.3652], ["N", 0.3333, 0.5, 0.3652], ["N", 0.5, 0.8333, 0.3652], ["N", 0.5, 0.3333, 0.3652], ["N", 0.6667, 0.6667, 0.3652], ["N", 0.8333, 1.0, 0.3652], ["N", 0.6667, 0.1667, 0.3652], ["N", 0.8333, 0.5, 0.3652], ["N", 0.0, 0.8333, 0.3652], ["N", 1.0, 0.3333, 0.3652], ["H", 0.3333, 1.0, 0.3433], ["H", 0.1667, 0.1667, 0.3433], ["H", 0.3333, 0.5, 0.3433], ["H", 0.5, 0.8333, 0.3433], ["H", 0.6667, 0.6667, 0.3433], ["H", 0.6667, 0.1667, 0.3433], ["H", 0.8333, 0.5, 0.3433], ["H", 0.0, 0.8333, 0.3433], ["H", 1.0, 0.3333, 0.3433], ["Ga", 0.9938, 0.507, 0.9963], ["Ga", 0.1709, 0.8511, 0.9954], ["Ga", 0.0023, 0.008, 0.0026], ["Ga", 0.1654, 0.3426, 1.0], ["Ga", 0.3342, 0.6739, 0.0022], ["Ga", 0.337, 0.177, 0.0016], ["Ga", 0.497, 0.5054, 0.0028], ["Ga", 0.6663, 0.833, 0.0034], ["Ga", 0.4928, 0.9963, 0.9999], ["Ga", 0.6571, 0.3308, 0.9984], ["Ga", 0.8301, 0.6673, 0.9997], ["Ga", 0.829, 0.1644, 0.9994], ["N", 0.1639, 0.6764, 0.0106], ["N", 0.3318, 0.0082, 0.014], ["N", 0.1695, 0.1764, 0.0143], ["N", 0.3295, 0.5063, 0.0159], ["N", 0.5011, 0.8368, 0.0154], ["N", 0.4994, 0.3388, 0.0149], ["N", 0.6676, 0.6656, 0.0157], ["N", 0.834, 0.0021, 0.0151], ["N", 0.6617, 0.1651, 0.0121], ["N", 0.8253, 0.498, 0.0125], ["N", 0.9981, 0.8357, 0.0125], ["N", 0.9938, 0.3382, 0.0118], ["Ga", 0.1653, 0.6681, 0.0543], ["Ga", 0.3325, 0.0003, 0.0555], ["Ga", 0.168, 0.1688, 0.0561], ["Ga", 0.3327, 0.5006, 0.0566], ["Ga", 0.5, 0.8338, 0.0566], ["Ga", 0.5005, 0.3338, 0.0562], ["Ga", 0.6674, 0.666, 0.0566], ["Ga", 0.8336, 0.0006, 0.0565], ["Ga", 0.6659, 0.1664, 0.0548], ["Ga", 0.832, 0.4992, 0.0548], ["Ga", 0.0001, 0.8329, 0.0551], ["Ga", 0.9991, 0.3345, 0.0546], ["N", 0.0, 0.5, 0.0694], ["N", 0.1667, 0.8333, 0.0694], ["N", 0.0, 0.0, 0.0694], ["N", 0.1667, 0.3333, 0.0694], ["N", 0.3333, 0.6667, 0.0694], ["N", 0.3333, 0.1667, 0.0694], ["N", 0.5, 0.5, 0.0694], ["N", 0.6667, 0.8333, 0.0694], ["N", 0.5, 0.0, 0.0694], ["N", 0.6667, 0.3333, 0.0694], ["N", 0.8333, 0.6667, 0.0694], ["N", 0.8333, 0.1667, 0.0694], ["Ga", 0.0, 0.5, 0.1114], ["Ga", 0.1667, 0.8333, 0.1114], ["Ga", 0.0, 0.0, 0.1114], ["Ga", 0.1667, 0.3333, 0.1114], ["Ga", 0.3333, 0.6667, 0.1114], ["Ga", 0.3333, 0.1667, 0.1114], ["Ga", 0.5, 0.5, 0.1114], ["Ga", 0.6667, 0.8333, 0.1114], ["Ga", 0.5, 0.0, 0.1114], ["Ga", 0.6667, 0.3333, 0.1114], ["Ga", 0.8333, 0.6667, 0.1114], ["Ga", 0.8333, 0.1667, 0.1114], ["N", 0.1667, 0.6667, 0.1251], ["N", 0.3333, 1.0, 0.1251], ["N", 0.1667, 0.1667, 0.1251], ["N", 0.3333, 0.5, 0.1251], ["N", 0.5, 0.8333, 0.1251], ["N", 0.5, 0.3333, 0.1251], ["N", 0.6667, 0.6667, 0.1251], ["N", 0.8333, 1.0, 0.1251], ["N", 0.6667, 0.1667, 0.1251], ["N", 0.8333, 0.5, 0.1251], ["N", 0.0, 0.8333, 0.1251], ["N", 1.0, 0.3333, 0.1251], ["Ga", 0.1667, 0.6667, 0.1671], ["Ga", 0.3333, 1.0, 0.1671], ["Ga", 0.1667, 0.1667, 0.1671], ["Ga", 0.3333, 0.5, 0.1671], ["Ga", 0.5, 0.8333, 0.1671], ["Ga", 0.5, 0.3333, 0.1671], ["Ga", 0.6667, 0.6667, 0.1671], ["Ga", 0.8333, 1.0, 0.1671], ["Ga", 0.6667, 0.1667, 0.1671], ["Ga", 0.8333, 0.5, 0.1671], ["Ga", 0.0, 0.8333, 0.1671], ["Ga", 1.0, 0.3333, 0.1671], ["N", 0.0, 0.5, 0.1808], ["N", 0.1667, 0.8333, 0.1808], ["N", 0.0, 0.0, 0.1808], ["N", 0.1667, 0.3333, 0.1808], ["N", 0.3333, 0.6667, 0.1808], ["N", 0.3333, 0.1667, 0.1808], ["N", 0.5, 0.5, 0.1808], ["N", 0.6667, 0.8333, 0.1808], ["N", 0.5, 0.0, 0.1808], ["N", 0.6667, 0.3333, 0.1808], ["N", 0.8333, 0.6667, 0.1808], ["N", 0.8333, 0.1667, 0.1808], ["Ga", 0.0, 0.5, 0.2228], ["Ga", 0.1667, 0.8333, 0.2228], ["Ga", 0.0, 0.0, 0.2228], ["Ga", 0.1667, 0.3333, 0.2228], ["Ga", 0.3333, 0.6667, 0.2228], ["Ga", 0.3333, 0.1667, 0.2228], ["Ga", 0.5, 0.5, 0.2228], ["Ga", 0.6667, 0.8333, 0.2228], ["Ga", 0.5, 0.0, 0.2228], ["Ga", 0.6667, 0.3333, 0.2228], ["Ga", 0.8333, 0.6667, 0.2228], ["Ga", 0.8333, 0.1667, 0.2228], ["N", 0.1667, 0.6667, 0.2365], ["N", 0.3333, 1.0, 0.2365], ["N", 0.1667, 0.1667, 0.2365], ["N", 0.3333, 0.5, 0.2365], ["N", 0.5, 0.8333, 0.2365], ["N", 0.5, 0.3333, 0.2365], ["N", 0.6667, 0.6667, 0.2365], ["N", 0.8333, 1.0, 0.2365], ["N", 0.6667, 0.1667, 0.2365], ["N", 0.8333, 0.5, 0.2365], ["N", 0.0, 0.8333, 0.2365], ["N", 1.0, 0.3333, 0.2365], ["H", 0.3333, 1.0, 0.2584], ["H", 0.1667, 0.1667, 0.2584], ["H", 0.3333, 0.5, 0.2584], ["H", 0.5, 0.8333, 0.2584], ["H", 0.6667, 0.6667, 0.2584], ["H", 0.6667, 0.1667, 0.2584], ["H", 0.8333, 0.5, 0.2584], ["H", 0.0, 0.8333, 0.2584], ["H", 1.0, 0.3333, 0.2584], ["O", 0.6492, 0.9247, 0.7737], ["Si", 0.7896, 0.8683, 0.6607], ["Si", 0.8619, 0.4872, 0.6511], ["O", 0.1011, 0.0738, 0.6777], ["Si", 0.3575, 0.0168, 0.6554], ["Si", 0.888, 0.5862, 0.9351], ["O", 0.2385, 0.8342, 0.7292], ["O", 0.7375, 0.9633, 0.676], ["O", 0.6397, 0.5316, 0.7909], ["Si", 0.7377, 0.7591, 0.9432], ["Si", 0.8247, 0.9986, 0.8594], ["O", 0.1058, 0.6014, 0.7623], ["O", 0.65, 0.788, 0.9662], ["O", 0.2207, 0.3737, 0.6764], ["O", 0.488, 0.3763, 0.9161], ["O", 0.7509, 0.8158, 0.8629], ["O", 0.4332, 0.1762, 0.8017], ["O", 0.4922, 0.4935, 0.6413], ["O", 0.7734, 0.467, 0.9157], ["Si", 0.15, 0.7728, 0.9005], ["Si", 0.1703, 0.0644, 0.9468], ["O", 0.4932, 0.7655, 0.8691], ["Si", 0.0634, 0.3128, 0.8489], ["Si", 0.3746, 0.9872, 0.7246], ["O", 0.4019, 0.9156, 0.9661], ["O", 0.9444, 0.6475, 0.7222], ["O", 0.096, 0.8231, 0.6845], ["O", 0.9108, 0.1759, 0.851], ["Zn", 0.7365, 0.4277, 0.8757], ["O", 0.5506, 0.6607, 0.8242], ["Si", 0.9928, 0.5878, 0.7872], ["O", 0.2143, 0.4441, 0.7411], ["O", 0.4038, 0.5237, 0.7816], ["O", 0.1474, 0.9213, 0.96], ["Si", 0.5504, 0.9115, 0.8862], ["O", 0.054, 0.4511, 0.8549], ["Si", 0.8032, 0.1048, 0.6947], ["O", 0.4605, 0.4911, 0.9647], ["O", 0.8127, 0.1108, 0.9618], ["O", 0.8184, 0.6737, 0.9573], ["Si", 0.099, 0.2179, 0.6692], ["O", 0.6779, 0.5244, 0.6975], ["O", 0.4503, 0.4555, 0.7296], ["O", 0.5343, 0.5494, 0.8725], ["Si", 0.1029, 0.4949, 0.7383], ["O", 0.6445, 0.6578, 0.9185], ["O", 0.6184, 0.3106, 0.8467], ["Si", 0.6536, 0.0309, 0.7499], ["O", 0.1479, 0.7032, 0.8704], ["O", 0.7069, 0.1748, 0.6854], ["O", 0.93, 0.0704, 0.7806], ["O", 0.4289, 0.3759, 0.8255], ["O", 0.9631, 0.2053, 0.6864], ["O", 0.8616, 0.8253, 0.6855], ["O", 0.3297, 0.1868, 0.9588], ["Si", 0.8033, 0.5096, 0.7114], ["Si", 0.8122, 0.3372, 0.758], ["O", 0.2445, 0.745, 0.9234], ["Si", 0.0334, 0.5838, 0.8495], ["O", 0.1645, 0.0335, 0.7893], ["O", 0.0786, 0.6416, 0.816], ["O", 0.7152, 0.0103, 0.8823], ["O", 0.7893, 0.1409, 0.6352], ["Si", 0.501, 0.5181, 0.8074], ["Si", 0.0725, 0.1507, 0.893], ["O", 0.334, 0.136, 0.6411], ["O", 0.8497, 0.9121, 0.9313], ["O", 0.8604, 0.459, 0.6846], ["Si", 0.5909, 0.7043, 0.8576], ["Zn", 0.0002, 0.9491, 0.7648], ["O", 0.4549, 0.1381, 0.9145], ["O", 0.51, 0.9732, 0.7319], ["O", 0.8417, 0.6115, 0.6397], ["Si", 0.3194, 0.1391, 0.7765], ["O", 0.6399, 0.763, 0.6427], ["Si", 0.9049, 0.0713, 0.9422], ["O", 0.0071, 0.4945, 0.6401], ["Si", 0.4678, 0.2543, 0.8341], ["Si", 0.5062, 0.5236, 0.9062], ["O", 0.3616, 0.6425, 0.6462], ["Si", 0.7818, 0.9498, 0.7936], ["Si", 0.59, 0.5789, 0.7159], ["O", 0.7776, 0.0603, 0.7275], ["O", 0.2246, 0.9376, 0.8944], ["Zn", 0.1059, 0.1701, 0.8022], ["O", 0.5226, 0.0608, 0.6414], ["O", 0.5985, 0.2931, 0.961], ["O", 0.1582, 0.2913, 0.8744], ["O", 0.4672, 0.9864, 0.874], ["O", 0.8052, 0.815, 0.7872], ["O", 0.9099, 0.6686, 0.7763], ["O", 0.3648, 0.5236, 0.9166], ["Si", 0.3374, 0.4217, 0.7548], ["O", 0.3804, 0.0273, 0.69], ["O", 0.6976, 0.1797, 0.7645], ["Si", 0.0276, 0.9227, 0.6945], ["O", 0.9752, 0.0171, 0.8733], ["O", 0.7547, 0.967, 0.8258], ["O", 0.7381, 0.4026, 0.7377], ["O", 0.3583, 0.1447, 0.8584], ["O", 0.8725, 0.4231, 0.7871], ["O", 0.077, 0.2123, 0.6342], ["Si", 0.4954, 0.6235, 0.657], ["Si", 0.386, 0.8078, 0.9414], ["O", 0.9651, 0.5444, 0.9594], ["O", 0.946, 0.3608, 0.7379], ["O", 0.2889, 0.2651, 0.7657], ["O", 0.9755, 0.1762, 0.9162], ["O", 0.9988, 0.7149, 0.9153], ["O", 0.6996, 0.668, 0.7416], ["O", 0.1703, 0.1164, 0.9147], ["O", 0.0413, 0.0821, 0.9631], ["O", 0.0481, 0.9454, 0.7276], ["O", 0.3578, 0.6651, 0.961], ["O", 0.5352, 0.6481, 0.691], ["O", 0.1848, 0.3906, 0.9618], ["Si", 0.7594, 0.6627, 0.774], ["O", 0.7182, 0.3338, 0.6394], ["Si", 0.1043, 0.7291, 0.7108], ["Si", 0.3782, 0.0578, 0.8844], ["Si", 0.6848, 0.1753, 0.6515], ["O", 0.8918, 0.9133, 0.6338], ["O", 0.8819, 0.5597, 0.8535], ["O", 0.367, 0.0934, 0.7471], ["Zn", 0.1773, 0.5157, 0.6697], ["Si", 0.3358, 0.5072, 0.9506], ["O", 0.5184, 0.8729, 0.9205], ["Si", 0.4822, 0.2588, 0.9372], ["O", 0.1385, 0.3312, 0.8184], ["O", 0.1351, 0.5907, 0.7066], ["O", 0.2649, 0.8667, 0.6396]]}, "structure_after_r2scan": {"lattice_angstrom": [[9.567, 5.524, 0.0], [-9.567, 5.524, 0.0], [0.0, 0.0, 46.632]], "sites_fractional": [["Ga", 0.0057, 0.4987, 0.5997], ["Ga", 0.176, 0.8369, 0.6036], ["Ga", 0.9948, 0.0086, 0.6048], ["Ga", 0.1585, 0.3148, 0.6016], ["Ga", 0.3349, 0.6599, 0.6053], ["Ga", 0.3338, 0.1612, 0.6021], ["Ga", 0.4979, 0.4933, 0.6027], ["Ga", 0.6827, 0.8332, 0.602], ["Ga", 0.5013, 0.9991, 0.5998], ["Ga", 0.6698, 0.3334, 0.5975], ["Ga", 0.838, 0.6654, 0.6026], ["Ga", 0.8324, 0.1644, 0.5983], ["N", 0.1738, 0.6677, 0.5896], ["N", 0.3376, 0.9987, 0.5866], ["N", 0.1712, 0.1595, 0.5867], ["N", 0.3273, 0.4917, 0.5894], ["N", 0.5047, 0.8294, 0.5913], ["N", 0.5006, 0.3304, 0.5884], ["N", 0.6681, 0.6603, 0.5885], ["N", 0.8349, 0.0032, 0.5849], ["N", 0.664, 0.1652, 0.5857], ["N", 0.8388, 0.4991, 0.5866], ["N", 0.0059, 0.8367, 0.591], ["N", 0.0019, 0.3318, 0.5873], ["Ga", 0.1688, 0.668, 0.5468], ["Ga", 0.3334, 0.0002, 0.5456], ["Ga", 0.1668, 0.165, 0.5458], ["Ga", 0.3318, 0.4987, 0.547], ["Ga", 0.5007, 0.8322, 0.5471], ["Ga", 0.4988, 0.3327, 0.5461], ["Ga", 0.6671, 0.6656, 0.5465], ["Ga", 0.8342, 0.0001, 0.5448], ["Ga", 0.6661, 0.1661, 0.5446], ["Ga", 0.8345, 0.5009, 0.5452], ["Ga", 0.0016, 0.8351, 0.5478], ["Ga", 0.0007, 0.3332, 0.5455], ["N", 0.0, 0.5, 0.5323], ["N", 0.1667, 0.8333, 0.5323], ["N", 0.0, 0.0, 0.5323], ["N", 0.1667, 0.3333, 0.5323], ["N", 0.3333, 0.6667, 0.5323], ["N", 0.3333, 0.1667, 0.5323], ["N", 0.5, 0.5, 0.5323], ["N", 0.6667, 0.8333, 0.5323], ["N", 0.5, 0.0, 0.5323], ["N", 0.6667, 0.3333, 0.5323], ["N", 0.8333, 0.6667, 0.5323], ["N", 0.8333, 0.1667, 0.5323], ["Ga", 0.0, 0.5, 0.4903], ["Ga", 0.1667, 0.8333, 0.4903], ["Ga", 0.0, 0.0, 0.4903], ["Ga", 0.1667, 0.3333, 0.4903], ["Ga", 0.3333, 0.6667, 0.4903], ["Ga", 0.3333, 0.1667, 0.4903], ["Ga", 0.5, 0.5, 0.4903], ["Ga", 0.6667, 0.8333, 0.4903], ["Ga", 0.5, 0.0, 0.4903], ["Ga", 0.6667, 0.3333, 0.4903], ["Ga", 0.8333, 0.6667, 0.4903], ["Ga", 0.8333, 0.1667, 0.4903], ["N", 0.1667, 0.6667, 0.4766], ["N", 0.3333, 1.0, 0.4766], ["N", 0.1667, 0.1667, 0.4766], ["N", 0.3333, 0.5, 0.4766], ["N", 0.5, 0.8333, 0.4766], ["N", 0.5, 0.3333, 0.4766], ["N", 0.6667, 0.6667, 0.4766], ["N", 0.8333, 1.0, 0.4766], ["N", 0.6667, 0.1667, 0.4766], ["N", 0.8333, 0.5, 0.4766], ["N", 0.0, 0.8333, 0.4766], ["N", 1.0, 0.3333, 0.4766], ["Ga", 0.1667, 0.6667, 0.4346], ["Ga", 0.3333, 1.0, 0.4346], ["Ga", 0.1667, 0.1667, 0.4346], ["Ga", 0.3333, 0.5, 0.4346], ["Ga", 0.5, 0.8333, 0.4346], ["Ga", 0.5, 0.3333, 0.4346], ["Ga", 0.6667, 0.6667, 0.4346], ["Ga", 0.8333, 1.0, 0.4346], ["Ga", 0.6667, 0.1667, 0.4346], ["Ga", 0.8333, 0.5, 0.4346], ["Ga", 0.0, 0.8333, 0.4346], ["Ga", 1.0, 0.3333, 0.4346], ["N", 0.0, 0.5, 0.4209], ["N", 0.1667, 0.8333, 0.4209], ["N", 0.0, 0.0, 0.4209], ["N", 0.1667, 0.3333, 0.4209], ["N", 0.3333, 0.6667, 0.4209], ["N", 0.3333, 0.1667, 0.4209], ["N", 0.5, 0.5, 0.4209], ["N", 0.6667, 0.8333, 0.4209], ["N", 0.5, 0.0, 0.4209], ["N", 0.6667, 0.3333, 0.4209], ["N", 0.8333, 0.6667, 0.4209], ["N", 0.8333, 0.1667, 0.4209], ["Ga", 0.0, 0.5, 0.3789], ["Ga", 0.1667, 0.8333, 0.3789], ["Ga", 0.0, 0.0, 0.3789], ["Ga", 0.1667, 0.3333, 0.3789], ["Ga", 0.3333, 0.6667, 0.3789], ["Ga", 0.3333, 0.1667, 0.3789], ["Ga", 0.5, 0.5, 0.3789], ["Ga", 0.6667, 0.8333, 0.3789], ["Ga", 0.5, 0.0, 0.3789], ["Ga", 0.6667, 0.3333, 0.3789], ["Ga", 0.8333, 0.6667, 0.3789], ["Ga", 0.8333, 0.1667, 0.3789], ["N", 0.1667, 0.6667, 0.3652], ["N", 0.3333, 1.0, 0.3652], ["N", 0.1667, 0.1667, 0.3652], ["N", 0.3333, 0.5, 0.3652], ["N", 0.5, 0.8333, 0.3652], ["N", 0.5, 0.3333, 0.3652], ["N", 0.6667, 0.6667, 0.3652], ["N", 0.8333, 1.0, 0.3652], ["N", 0.6667, 0.1667, 0.3652], ["N", 0.8333, 0.5, 0.3652], ["N", 0.0, 0.8333, 0.3652], ["N", 1.0, 0.3333, 0.3652], ["H", 0.3333, 1.0, 0.3433], ["H", 0.1667, 0.1667, 0.3433], ["H", 0.3333, 0.5, 0.3433], ["H", 0.5, 0.8333, 0.3433], ["H", 0.6667, 0.6667, 0.3433], ["H", 0.6667, 0.1667, 0.3433], ["H", 0.8333, 0.5, 0.3433], ["H", 0.0, 0.8333, 0.3433], ["H", 1.0, 0.3333, 0.3433], ["Ga", 0.9911, 0.5048, 0.9962], ["Ga", 0.1691, 0.8496, 0.9955], ["Ga", 0.0003, 0.0065, 0.0025], ["Ga", 0.1635, 0.3414, 0.0001], ["Ga", 0.3327, 0.6729, 0.0019], ["Ga", 0.3347, 0.1757, 0.0011], ["Ga", 0.4951, 0.5042, 0.0027], ["Ga", 0.6646, 0.8317, 0.0034], ["Ga", 0.4907, 0.995, 0.9996], ["Ga", 0.6543, 0.3285, 0.9981], ["Ga", 0.828, 0.6657, 0.9995], ["Ga", 0.8272, 0.1628, 0.9993], ["N", 0.162, 0.6747, 0.0105], ["N", 0.3304, 0.0075, 0.0138], ["N", 0.1677, 0.175, 0.0142], ["N", 0.3279, 0.5058, 0.0159], ["N", 0.4994, 0.8358, 0.0152], ["N", 0.4972, 0.3374, 0.0147], ["N", 0.666, 0.6642, 0.0156], ["N", 0.8326, 0.0008, 0.0151], ["N", 0.6601, 0.1638, 0.012], ["N", 0.8229, 0.4964, 0.0125], ["N", 0.9961, 0.8344, 0.0126], ["N", 0.9921, 0.3369, 0.0119], ["Ga", 0.165, 0.6679, 0.0541], ["Ga", 0.3324, 0.0004, 0.0553], ["Ga", 0.1678, 0.1687, 0.0559], ["Ga", 0.3325, 0.5006, 0.0566], ["Ga", 0.4998, 0.8337, 0.0564], ["Ga", 0.5002, 0.3336, 0.056], ["Ga", 0.6672, 0.6658, 0.0565], ["Ga", 0.8335, 0.0005, 0.0564], ["Ga", 0.6656, 0.1662, 0.0547], ["Ga", 0.8314, 0.4991, 0.0547], ["Ga", 0.9996, 0.8327, 0.055], ["Ga", 0.9987, 0.3344, 0.0545], ["N", 0.0, 0.5, 0.0694], ["N", 0.1667, 0.8333, 0.0694], ["N", 0.0, 0.0, 0.0694], ["N", 0.1667, 0.3333, 0.0694], ["N", 0.3333, 0.6667, 0.0694], ["N", 0.3333, 0.1667, 0.0694], ["N", 0.5, 0.5, 0.0694], ["N", 0.6667, 0.8333, 0.0694], ["N", 0.5, 0.0, 0.0694], ["N", 0.6667, 0.3333, 0.0694], ["N", 0.8333, 0.6667, 0.0694], ["N", 0.8333, 0.1667, 0.0694], ["Ga", 0.0, 0.5, 0.1114], ["Ga", 0.1667, 0.8333, 0.1114], ["Ga", 0.0, 0.0, 0.1114], ["Ga", 0.1667, 0.3333, 0.1114], ["Ga", 0.3333, 0.6667, 0.1114], ["Ga", 0.3333, 0.1667, 0.1114], ["Ga", 0.5, 0.5, 0.1114], ["Ga", 0.6667, 0.8333, 0.1114], ["Ga", 0.5, 0.0, 0.1114], ["Ga", 0.6667, 0.3333, 0.1114], ["Ga", 0.8333, 0.6667, 0.1114], ["Ga", 0.8333, 0.1667, 0.1114], ["N", 0.1667, 0.6667, 0.1251], ["N", 0.3333, 1.0, 0.1251], ["N", 0.1667, 0.1667, 0.1251], ["N", 0.3333, 0.5, 0.1251], ["N", 0.5, 0.8333, 0.1251], ["N", 0.5, 0.3333, 0.1251], ["N", 0.6667, 0.6667, 0.1251], ["N", 0.8333, 1.0, 0.1251], ["N", 0.6667, 0.1667, 0.1251], ["N", 0.8333, 0.5, 0.1251], ["N", 0.0, 0.8333, 0.1251], ["N", 1.0, 0.3333, 0.1251], ["Ga", 0.1667, 0.6667, 0.1671], ["Ga", 0.3333, 1.0, 0.1671], ["Ga", 0.1667, 0.1667, 0.1671], ["Ga", 0.3333, 0.5, 0.1671], ["Ga", 0.5, 0.8333, 0.1671], ["Ga", 0.5, 0.3333, 0.1671], ["Ga", 0.6667, 0.6667, 0.1671], ["Ga", 0.8333, 1.0, 0.1671], ["Ga", 0.6667, 0.1667, 0.1671], ["Ga", 0.8333, 0.5, 0.1671], ["Ga", 0.0, 0.8333, 0.1671], ["Ga", 1.0, 0.3333, 0.1671], ["N", 0.0, 0.5, 0.1808], ["N", 0.1667, 0.8333, 0.1808], ["N", 0.0, 0.0, 0.1808], ["N", 0.1667, 0.3333, 0.1808], ["N", 0.3333, 0.6667, 0.1808], ["N", 0.3333, 0.1667, 0.1808], ["N", 0.5, 0.5, 0.1808], ["N", 0.6667, 0.8333, 0.1808], ["N", 0.5, 0.0, 0.1808], ["N", 0.6667, 0.3333, 0.1808], ["N", 0.8333, 0.6667, 0.1808], ["N", 0.8333, 0.1667, 0.1808], ["Ga", 0.0, 0.5, 0.2228], ["Ga", 0.1667, 0.8333, 0.2228], ["Ga", 0.0, 0.0, 0.2228], ["Ga", 0.1667, 0.3333, 0.2228], ["Ga", 0.3333, 0.6667, 0.2228], ["Ga", 0.3333, 0.1667, 0.2228], ["Ga", 0.5, 0.5, 0.2228], ["Ga", 0.6667, 0.8333, 0.2228], ["Ga", 0.5, 0.0, 0.2228], ["Ga", 0.6667, 0.3333, 0.2228], ["Ga", 0.8333, 0.6667, 0.2228], ["Ga", 0.8333, 0.1667, 0.2228], ["N", 0.1667, 0.6667, 0.2365], ["N", 0.3333, 1.0, 0.2365], ["N", 0.1667, 0.1667, 0.2365], ["N", 0.3333, 0.5, 0.2365], ["N", 0.5, 0.8333, 0.2365], ["N", 0.5, 0.3333, 0.2365], ["N", 0.6667, 0.6667, 0.2365], ["N", 0.8333, 1.0, 0.2365], ["N", 0.6667, 0.1667, 0.2365], ["N", 0.8333, 0.5, 0.2365], ["N", 0.0, 0.8333, 0.2365], ["N", 1.0, 0.3333, 0.2365], ["H", 0.3333, 1.0, 0.2584], ["H", 0.1667, 0.1667, 0.2584], ["H", 0.3333, 0.5, 0.2584], ["H", 0.5, 0.8333, 0.2584], ["H", 0.6667, 0.6667, 0.2584], ["H", 0.6667, 0.1667, 0.2584], ["H", 0.8333, 0.5, 0.2584], ["H", 0.0, 0.8333, 0.2584], ["H", 1.0, 0.3333, 0.2584], ["O", 0.6198, 0.904, 0.7732], ["Si", 0.7516, 0.8443, 0.6608], ["Si", 0.848, 0.4808, 0.6514], ["O", 0.0784, 0.0491, 0.6751], ["Si", 0.3445, 0.0134, 0.6557], ["Si", 0.88, 0.5775, 0.9349], ["O", 0.2129, 0.8207, 0.7289], ["O", 0.6993, 0.9401, 0.6758], ["O", 0.6179, 0.5152, 0.7916], ["Si", 0.7324, 0.7533, 0.943], ["Si", 0.8139, 0.9811, 0.8577], ["O", 0.0833, 0.5862, 0.7619], ["O", 0.6466, 0.7835, 0.9664], ["O", 0.1873, 0.3503, 0.6731], ["O", 0.4817, 0.3689, 0.9163], ["O", 0.7409, 0.8002, 0.8617], ["O", 0.4067, 0.1621, 0.802], ["O", 0.4621, 0.4682, 0.6413], ["O", 0.762, 0.4607, 0.9157], ["Si", 0.1426, 0.7592, 0.8999], ["Si", 0.1634, 0.0585, 0.9463], ["O", 0.4861, 0.7564, 0.8699], ["Si", 0.052, 0.3002, 0.8473], ["Si", 0.3485, 0.975, 0.7249], ["O", 0.3976, 0.9104, 0.9662], ["O", 0.9201, 0.6316, 0.7228], ["O", 0.0676, 0.8003, 0.684], ["O", 0.9079, 0.1522, 0.8453], ["Zn", 0.7197, 0.4228, 0.8751], ["O", 0.5291, 0.6462, 0.8242], ["Si", 0.9715, 0.5703, 0.7876], ["O", 0.1962, 0.4324, 0.7404], ["O", 0.384, 0.5091, 0.7811], ["O", 0.1431, 0.9173, 0.9601], ["Si", 0.5462, 0.9057, 0.8858], ["O", 0.0209, 0.4241, 0.8549], ["Si", 0.7751, 0.0823, 0.6945], ["O", 0.4555, 0.4867, 0.9648], ["O", 0.8094, 0.1068, 0.962], ["O", 0.8133, 0.6684, 0.9572], ["Si", 0.0707, 0.1907, 0.6674], ["O", 0.6532, 0.5025, 0.6974], ["O", 0.4254, 0.4247, 0.7304], ["O", 0.5272, 0.5395, 0.8725], ["Si", 0.082, 0.4801, 0.7381], ["O", 0.637, 0.6515, 0.9187], ["O", 0.6024, 0.3043, 0.8459], ["Si", 0.6273, 0.0133, 0.7499], ["O", 0.1374, 0.6798, 0.871], ["O", 0.6911, 0.1653, 0.6854], ["O", 0.9001, 0.054, 0.7796], ["O", 0.4077, 0.3637, 0.8261], ["O", 0.9359, 0.1716, 0.6856], ["O", 0.8362, 0.8089, 0.6838], ["O", 0.3219, 0.1824, 0.9586], ["Si", 0.7812, 0.4928, 0.7116], ["Si", 0.7925, 0.3198, 0.7579], ["O", 0.2414, 0.7395, 0.9233], ["Si", 0.0161, 0.5667, 0.8498], ["O", 0.134, 0.0161, 0.79], ["O", 0.0603, 0.6208, 0.8162], ["O", 0.711, 0.002, 0.881], ["O", 0.7769, 0.135, 0.6355], ["Si", 0.4786, 0.5033, 0.8073], ["Si", 0.0612, 0.1384, 0.8923], ["O", 0.3247, 0.1341, 0.6411], ["O", 0.8436, 0.9065, 0.9312], ["O", 0.8441, 0.4484, 0.6847], ["Si", 0.5792, 0.6922, 0.857], ["Zn", 0.9771, 0.9352, 0.7641], ["O", 0.4401, 0.1257, 0.9146], ["O", 0.484, 0.961, 0.7322], ["O", 0.8286, 0.6052, 0.6399], ["Si", 0.2888, 0.122, 0.7775], ["O", 0.6051, 0.7322, 0.6445], ["Si", 0.8993, 0.066, 0.942], ["O", 0.9932, 0.4874, 0.6404], ["Si", 0.4495, 0.2438, 0.834], ["Si", 0.5003, 0.5162, 0.9062], ["O", 0.3338, 0.6209, 0.6467], ["Si", 0.7539, 0.9303, 0.7929], ["Si", 0.5617, 0.5509, 0.7163], ["O", 0.7498, 0.0398, 0.7272], ["O", 0.2139, 0.9228, 0.8929], ["Zn", 0.0694, 0.1597, 0.8011], ["O", 0.5097, 0.0557, 0.6418], ["O", 0.5877, 0.2805, 0.9612], ["O", 0.1437, 0.2783, 0.8733], ["O", 0.4623, 0.9807, 0.8741], ["O", 0.7822, 0.799, 0.7855], ["O", 0.8868, 0.6498, 0.7771], ["O", 0.3594, 0.5173, 0.9165], ["Si", 0.3131, 0.4033, 0.7551], ["O", 0.3584, 0.0193, 0.6904], ["O", 0.6775, 0.1625, 0.7648], ["Si", 0.0019, 0.9019, 0.6934], ["O", 0.9609, 0.0016, 0.874], ["O", 0.727, 0.9431, 0.8253], ["O", 0.7171, 0.3838, 0.7376], ["O", 0.3455, 0.1352, 0.859], ["O", 0.8529, 0.4049, 0.7871], ["O", 0.0515, 0.1793, 0.6318], ["Si", 0.4632, 0.5954, 0.658], ["Si", 0.3833, 0.8046, 0.941], ["O", 0.9536, 0.5328, 0.9595], ["O", 0.9265, 0.3434, 0.7378], ["O", 0.2555, 0.2463, 0.7665], ["O", 0.9693, 0.1699, 0.9158], ["O", 0.9944, 0.7058, 0.9157], ["O", 0.6732, 0.643, 0.7415], ["O", 0.161, 0.106, 0.9141], ["O", 0.0356, 0.0771, 0.9629], ["O", 0.0186, 0.9296, 0.7263], ["O", 0.3558, 0.6622, 0.9608], ["O", 0.4983, 0.6152, 0.6922], ["O", 0.181, 0.3885, 0.962], ["Si", 0.7366, 0.644, 0.7741], ["O", 0.706, 0.3281, 0.6394], ["Si", 0.0793, 0.7115, 0.7109], ["Si", 0.3678, 0.0467, 0.8841], ["Si", 0.6719, 0.1695, 0.6515], ["O", 0.8404, 0.8922, 0.6313], ["O", 0.8716, 0.5576, 0.8549], ["O", 0.3366, 0.0773, 0.7478], ["Zn", 0.1478, 0.4979, 0.6691], ["Si", 0.3317, 0.5036, 0.9505], ["O", 0.5167, 0.8708, 0.9204], ["Si", 0.4734, 0.2494, 0.937], ["O", 0.1342, 0.3304, 0.8174], ["O", 0.1123, 0.5751, 0.7066], ["O", 0.2503, 0.8634, 0.6403]]}, "definitions": "The barrier for holes is the channel's valence edge less the insulator's, and that for electrons is the insulator's conduction edge less the channel's. By our own rule, the glass's valence edge passes over one filled level for every 20 anions, which in oxides usually puts it 0.2 to 0.7 eV under the highest, and with nitrogen can put it further. Its conduction edge passes over up to as many empty levels that are spread over fewer than ten atoms.", "run_times": ["r²SCAN and HSE06 on the channel's crystal (4 atoms): 11 s on 16 vCPUs (Intel Xeon).", "melt, quench and vibrations of the glass with PET-MAD, 6 runs (116 atoms): 1,247 to 2,965 s each on 4 vCPUs (AMD EPYC, Intel Xeon).", "r²SCAN relaxation of the glass in the DFT code, 6 runs (116 atoms): 167 to 259 s each on 16 vCPUs (AMD EPYC, Intel Xeon).", "levels of the glass in the DFT code, once with HSE06 and twice with dielectric-dependent PBE0, 6 runs (116 atoms): 216 to 389 s each on 16 vCPUs (AMD EPYC, Intel Xeon).", "melt and quench of the insulator on the channel with PET-MAD, 10 runs (299 atoms): 785 to 2,115 s each on 16 vCPUs (AMD EPYC, Intel Xeon).", "r²SCAN relaxation of the stack in the DFT code, 10 runs (389 atoms): 312 to 669 s each on 16 vCPUs (AMD EPYC, Intel Xeon)."]}